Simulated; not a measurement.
{"formula": "RaPbF6", "space_group": "R-3", "property": "relaxed structure and formation energy", "method": {"name": "r²SCAN", "program": "dft", "known_error": "On oxides and halides in our tests, it missed measured formation enthalpies by 0.07 eV per atom and volumes by 1% on average."}, "notes": ["A learned potential took the relaxation's first steps, and DFT finished it. No distortion of lower symmetry was looked for, except any that an order of spins or orbitals brings, so the crystal may be unstable against one.", "The values with spin–orbit coupling rest on a further run, with no atom moved. All the others leave it out. In our tests on four compounds of Pb, formation energies lay 0.12 eV per atom below measured enthalpies on average without the coupling, and 0.03 below with it.", "The hull is built from a list of measured and predicted phases of these elements, in the same method. Most of those were relaxed by a learned potential and then loosely by DFT, which in a few left the potential's cell as it was.", "Without spin–orbit coupling, which lowers free atoms of Tl, Pb, Bi and Po, the cohesive energy is too high.", "The formation energy is relative to bcc Ra, fcc Pb and F₂ molecules.", "Nearly all the compounds of Ra from which the hull is built are copies of like elements' compounds, so a missing competing phase is likelier than usual.", "Radium has no stable isotope, so this crystal is radioactive.", "The gap of a halide in r²SCAN is typically 25 to 35% too narrow, by our tests."], "structure": {"cell": {"a": 7.591, "c": 7.655}, "sites": [["Ra", "3a", 0, 0, 0], ["Pb", "3b", 0, 0, 0.5], ["F", "18f", 0.0592, 0.2355, 0.6717]], "relaxed_in": "r²SCAN", "before_relaxation": {"source": "a guess, made by putting other elements into another crystal's structure, with its cell estimated from like compounds, by learned potentials and a fit to DFT's volumes", "space_group": "R-3", "cell": {"a": 7.547, "c": 7.696}, "sites": [["Ra", "3a", 0, 0, 0], ["Pb", "3b", 0, 0, 0.5], ["F", "18f", 0.0508, 0.2379, 0.6761]]}}, "values": {"formation_energy_eV_per_atom": -2.946, "energy_above_hull_meV_per_atom": 0, "cohesive_energy_eV_per_atom": 4.14, "band_gap_eV": 4.07, "gap_is_direct": false, "least_direct_gap_eV": 4.14, "density_g_per_cm3": 7.14, "volume_Å3_per_atom": 15.91, "magnetic_order": "none", "formation_energy_with_spin_orbit_eV_per_atom": -2.908, "band_gap_with_spin_orbit_eV": 4.04, "least_direct_gap_with_spin_orbit_eV": 4.08, "dimensions_of_bonding": 3, "is_polar": false, "nearest_neighbours_Å": {"Pb–F": 2.08, "Ra–F": 2.87}, "neighbours": {"Ra": "12 F (6 at 2.87 and 6 at 2.98 Å) [RaF₁₂ cuboctahedron]", "Pb": "6 F at 2.08 Å [PbF₆ octahedron, angles 84 to 96°]", "F": "1 Pb at 2.08 Å and 2 Ra at 2.87 and 2.98 Å"}, "shortest_distances_of_other_pairs_Å": {"Ra–Pb": 3.83}, "lowest_mixture_of_other_formulas": [{"formula": "Ra2PbF8", "space_group": "Cm", "share_of_atoms": 0.688, "formation_energy_eV_per_atom": -3.235, "structure_is_by_analogy": true}, {"formula": "PbF4", "space_group": "I4_1/amd", "share_of_atoms": 0.312, "formation_energy_eV_per_atom": -2.059, "structure_is_from": "OQMD"}], "energy_above_that_mixture_meV_per_atom": -78}, "notes_on_the_results": {"notes": ["Through its 12 F, Ra shares faces with 2 Pb, edges with 6 Ra, and corners with 6 Pb. Through its 6 F, Pb shares faces with 2 Ra, and corners with 6 Ra.", "The PbF₄ in the mixture lies 20 meV per atom below a measured form, which is in space group I4/mmm (COD 1528583).", "Another structure of this formula, one built by analogy with a form of BaPbF₆, in space group R-3m, lies 9 meV per atom above the crystal.", "The relaxed crystal is itself among the listed phases, one built by analogy with a form of BaSnF₆.", "No moments survive from a start with parallel spins.", "The band gap is indirect, from a point near k = (0.18, 0.11, 0.81) to Γ. The least direct gap lies at Γ. Here k is in the reciprocal axes of the conventional cell."]}, "run_times": {"relaxation_and_ground_state": ["The learned potential PET-MAD, first guess at the structure, which DFT may not use (8 atoms): 10 s on 4 vCPUs (AMD EPYC).", "r²SCAN single point, 3 runs (8 atoms): from 8 s (54 k-points) to 26 s (81 k-points, spin-polarised) on 4 vCPUs (Intel Xeon), summing to 55 s.", "r²SCAN relaxation (8 atoms, 81 k-points, 8 steps): 52 s on 4 vCPUs (Intel Xeon).", "r²SCAN single point with band energies, 3 runs (8 atoms, 81 k-points): from 10 s (bands at 21 k-points) to 19 s (bands at 79 k-points) on 4 vCPUs (Intel Xeon), summing to 43 s.", "r²SCAN+SOC single point with band energies (8 atoms, 54 k-points, bands at 9 k-points): 48 s on 4 vCPUs (Intel Xeon).", "Together these used 14 vCPU-minutes."]}}